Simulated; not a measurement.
{"material": "amorphous SiO₂/largely crystalline HfO₂ with an oxide layer of 50% Al and 50% Be, at 3.6×10¹⁴ cations/cm²", "family": "thinner and thicker dipole layers between amorphous silica and largely crystalline hafnia", "design": {"dopant": "Be", "codopant": "Al", "share": 50, "cations": 4}, "added_cations_1e14_per_cm2": {"Al": 1.81, "Be": 1.81}, "method": "Learned potentials made this structure. NEP89 quenched the two films, and PET-MAD relaxed them, and then, with every mass set to 25 u, melted the middle of the stack at 5000 K, held it at 3200 K for 4.5 ps, cooled it to 1400 K in 9 ps and then to 100 K, and relaxed it. r²SCAN at 500 eV (PAW, Γ point, dipole correction) then relaxed it for up to 12 steps, towards 0.12 eV/Å. Atoms tagged 0 stayed where the potentials put them, and those tagged 2 moved as one body. The undoped stacks' and crystalline oxides' values were calculated beforehand in the DFT code, with the same PAW files. A threshold shift is the vacuum step of a blank, which is the same stack with a layer of HfO₂, less this stack's. The blank's layer has as many cations as this one. What HSE06 adds to the blank is taken from a blank with eight. No cell was tested for whether bonds still join the silica to the hafnia.", "check_against_measurements": "At this dose the method failed its check. With La, Al and Y, mean shifts from the blank were 0.165 V off, where predicting no shift gives 0.166, though the three came out in the measured order. From the stack with no layer, which wasn't the check's zero, they were 0.05 V off. The measured values were interpolated or scaled from other doses, and the other elements and quantities are unchecked at this one. Measured with Al alone, in other stacks: +40 mV for each 10¹⁴/cm² (Suarez-Segovia et al., IEEE Electron Device Letters), and +0.12 V for 0.56 nm of its oxide (Zheng et al., IEEE Transactions on Electron Devices, 2022). No measured shift was compared for Be.", "limits": "There is no silicon channel, gate metal or fixed charge, and the layer was put at the interface by hand. The potentials have no explicit long-range electrostatics. PET-MAD's energies favour large dipoles more than r²SCAN's do, so it probably exaggerates differences between layers. The slab's free faces can set its gap. The melt's height is fixed by an assumed volume for each oxide, which the added thickness mostly repeats.", "note": "This is one small glass. Its step scatters from glass to glass by 0.6 to 1.2 V, depending on the layer, so only the mean of many is a prediction. A state's shares are as the DFT code divides it among the atoms, and another division would give other shares.", "zero_of_the_shifts": "The blank only adds HfO₂ to HfO₂, which should shift nothing, yet its vacuum step lies 0.21 ± 0.05 V from that of the stack with no layer, for an unknown cause. So the zero of these shifts is unsure by about that much, and those from the blank were mostly more negative than the measured ones.", "threshold_shift_of_all_cells_V": {"mean": 0.135, "standard_error": 0.071, "cells": 126, "mean_from_the_stack_with_no_layer": 0.341}, "r2SCAN": {"vacuum_step_hafnia_less_silica_eV": -0.898, "slab_gap_eV": 4.413, "highest_filled_state_shares": {"Si": 0.0, "O": 0.95, "Hf": 0.05, "Be": 0.0, "Al": 0.0}, "lowest_empty_state_shares": {"Si": 0.01, "O": 0.46, "Hf": 0.52, "Be": 0.01, "Al": 0.01}, "threshold_shift_V": -0.334, "largest_force_left_eV_per_angstrom": 0.054, "dopants": {"Al": {"effective_coordination_number": 4.23, "oxygen_bond_angstrom": 1.804, "share_of_its_oxygens_on_Si": 0.22, "share_of_its_oxygens_on_Hf": 0.78}, "Be": {"effective_coordination_number": 2.96, "oxygen_bond_angstrom": 1.546, "share_of_its_oxygens_on_Si": 0.5, "share_of_its_oxygens_on_Hf": 0.67}}, "Si_O_Si_bridges": 45, "oxygens_on_one_Si": 6, "O_O_bonds": 0}, "structure_from_the_learned_potentials": {"cell_angstrom": [10.5, 10.5, 27.0], "elements": "Si Si O O Si O Si O Si Si O O O O O O Si O O Si O O Si O O O O O Si O O O O Si O O Si Si O O Si O Si Si O O Si Si O O O O O O Si O O O O O O O Si O O Si O Si Si O O Si O O O Hf Hf O Hf Hf O Hf Hf O O O O O O Hf O O O O O O O O O Hf Hf O O O Hf Hf O O O Hf O O O O Hf O Hf O O Hf Hf O Hf Hf Hf Hf O O O O O Hf O Hf O O O O O Hf O O O Hf Be Al O O Be Al O O O", "tags": "101011110001111000100001101100000001100111100011101010011100011000010001112212221112122122111221222121121112122221211122121121211122221121211122111111111", "positions_angstrom": [[1.722, 4.179, 13.53], [3.743, 7.962, 6.043], [10.221, 7.044, 13.268], [6.683, 7.696, 7.938], [9.171, 7.552, 12.203], [1.231, 7.911, 9.325], [5.846, 10.014, 12.163], [2.701, 5.621, 9.088], [7.82, 4.75, 7.096], [2.595, 2.684, 7.372], [5.491, 1.182, 6.209], [1.329, 0.221, 9.843], [5.471, 10.169, 15.92], [4.539, 0.151, 12.985], [5.81, 10.145, 10.543], [7.615, 5.301, 8.614], [2.109, 6.927, 8.352], [10.08, 1.79, 8.209], [6.192, 6.868, 10.322], [6.416, 6.373, 8.822], [4.412, 10.348, 8.171], [3.906, 3.559, 7.692], [4.159, 0.345, 6.635], [7.151, 0.299, 12.691], [5.765, 8.413, 12.491], [9.396, 4.462, 6.933], [1.792, 1.823, 11.716], [3.954, 1.282, 10.292], [6.806, 7.455, 6.326], [1.114, 6.364, 7.22], [6.284, 1.548, 8.706], [2.072, 2.208, 8.809], [2.573, 7.153, 5.191], [4.028, 4.717, 8.813], [5.128, 5.672, 8.16], [9.926, 1.879, 10.761], [10.149, 8.373, 9.44], [6.64, 1.864, 7.14], [7.368, 5.939, 6.071], [4.711, 3.22, 12.748], [0.18, 1.96, 12.201], [2.677, 4.811, 12.386], [8.59, 10.348, 13.348], [9.496, 8.738, 6.398], [3.752, 9.564, 5.743], [1.523, 3.654, 6.699], [2.359, 1.417, 10.2], [10.314, 0.838, 9.556], [4.404, 4.253, 10.336], [0.493, 5.216, 5.003], [7.751, 6.745, 12.437], [6.892, 3.44, 6.863], [0.933, 5.276, 14.463], [9.544, 8.254, 7.959], [1.056, 6.641, 5.628], [9.542, 7.422, 10.606], [9.808, 0.987, 13.193], [9.584, 9.911, 9.706], [3.296, 7.754, 7.607], [2.926, 1.389, 6.482], [8.011, 1.134, 6.743], [0.703, 7.819, 15.809], [4.254, 4.525, 11.952], [10.473, 7.84, 5.446], [5.292, 7.533, 5.71], [9.605, 1.288, 6.715], [10.063, 10.273, 6.333], [5.155, 0.592, 9.413], [0.107, 3.94, 5.995], [7.954, 8.522, 5.856], [10.096, 2.412, 5.606], [6.227, 6.938, 11.93], [5.774, 2.195, 18.226], [0.839, 9.156, 18.126], [2.034, 4.003, 20.18], [8.753, 0.502, 21.562], [7.168, 2.656, 16.307], [4.752, 7.508, 19.986], [3.507, 0.504, 21.571], [6.168, 2.254, 20.461], [8.848, 9.213, 18.014], [1.906, 9.45, 16.242], [4.464, 1.957, 14.236], [10.004, 4.006, 19.976], [0.439, 2.15, 18.358], [10.003, 0.505, 19.98], [4.803, 2.258, 21.938], [5.961, 9.311, 18.294], [4.752, 0.508, 19.984], [0.92, 5.754, 20.462], [8.304, 9.822, 14.846], [8.267, 7.445, 16.609], [8.085, 0.949, 17.029], [10.002, 7.505, 19.976], [2.033, 7.506, 20.181], [3.614, 8.599, 17.032], [10.051, 2.257, 21.936], [7.611, 9.255, 21.985], [7.61, 5.75, 21.99], [7.404, 9.307, 16.564], [6.168, 9.254, 20.464], [8.125, 4.141, 15.058], [5.858, 7.514, 16.06], [2.36, 2.254, 21.997], [10.115, 7.502, 17.589], [9.884, 0.433, 17.844], [4.157, 2.199, 16.302], [2.361, 9.255, 21.996], [2.757, 0.499, 17.474], [3.505, 7.504, 21.573], [7.282, 0.504, 20.17], [4.753, 4.012, 19.986], [2.033, 0.504, 20.183], [2.362, 3.57, 17.48], [0.92, 2.254, 20.465], [6.419, 5.97, 18.343], [7.525, 5.554, 16.631], [3.243, 8.67, 14.479], [10.052, 9.25, 21.936], [8.756, 7.501, 21.562], [10.368, 4.076, 17.834], [7.609, 2.252, 21.985], [4.714, 0.485, 17.713], [4.891, 7.278, 17.949], [0.919, 9.254, 20.464], [1.934, 2.071, 16.246], [7.283, 4.004, 20.171], [0.505, 0.436, 16.179], [3.743, 5.772, 17.784], [6.336, 1.963, 14.718], [7.279, 7.502, 20.178], [3.505, 4.004, 21.572], [10.051, 5.752, 21.933], [8.756, 4.002, 21.561], [0.614, 5.87, 18.407], [0.308, 3.398, 13.009], [4.802, 5.755, 21.948], [2.562, 3.16, 14.47], [2.359, 5.755, 21.992], [4.315, 3.892, 17.747], [0.128, 3.139, 15.97], [8.333, 3.921, 17.657], [4.804, 9.257, 21.942], [6.165, 5.752, 20.469], [3.347, 10.035, 13.826], [4.634, 8.636, 15.518], [2.72, 0.572, 14.757], [5.862, 4.277, 16.425], [0.504, 6.855, 14.528], [9.882, 4.412, 15.027], [9.718, 5.59, 16.404], [5.164, 5.812, 12.414], [9.024, 9.142, 12.389]]}, "structure_after_r2SCAN": {"cell_angstrom": [10.5, 10.5, 27.0], "elements": "Si Si O O Si O Si O Si Si O O O O O O Si O O Si O O Si O O O O O Si O O O O Si O O Si Si O O Si O Si Si O O Si Si O O O O O O Si O O O O O O O Si O O Si O Si Si O O Si O O O Hf Hf O Hf Hf O Hf Hf O O O O O O Hf O O O O O O O O O Hf Hf O O O Hf Hf O O O Hf O O O O Hf O Hf O O Hf Hf O Hf Hf Hf Hf O O O O O Hf O Hf O O O O O Hf O O O Hf Be Al O O Be Al O O O", "tags": "101011110001111000100001101100000001100111100011101010011100011000010001112212221112122122111221222121121112122221211122121121211122221121211122111111111", "positions_angstrom": [[2.079, 4.071, 13.423], [3.743, 7.962, 6.043], [10.397, 6.642, 13.156], [6.683, 7.696, 7.938], [9.41, 7.376, 12.154], [1.263, 7.945, 9.303], [6.133, 9.897, 12.011], [2.705, 5.619, 9.103], [7.82, 4.75, 7.096], [2.595, 2.684, 7.372], [5.491, 1.182, 6.209], [1.37, 0.202, 9.812], [5.838, 10.0, 15.648], [4.885, 0.101, 12.815], [5.919, 10.028, 10.41], [7.615, 5.301, 8.614], [2.109, 6.927, 8.352], [10.08, 1.79, 8.209], [6.279, 6.873, 10.321], [6.416, 6.373, 8.822], [4.412, 10.348, 8.171], [3.906, 3.559, 7.692], [4.159, 0.345, 6.635], [7.548, 0.058, 12.377], [5.973, 8.34, 12.473], [9.396, 4.462, 6.933], [1.912, 1.824, 11.661], [4.014, 1.228, 10.277], [6.806, 7.455, 6.326], [1.114, 6.364, 7.22], [6.284, 1.548, 8.706], [2.072, 2.208, 8.809], [2.573, 7.153, 5.191], [4.028, 4.717, 8.813], [5.128, 5.672, 8.16], [10.029, 1.915, 10.739], [10.173, 8.37, 9.427], [6.64, 1.864, 7.14], [7.368, 5.939, 6.071], [5.077, 3.118, 12.58], [0.332, 1.969, 12.152], [2.953, 4.68, 12.226], [8.93, 10.201, 13.184], [9.496, 8.738, 6.398], [3.752, 9.564, 5.743], [1.523, 3.654, 6.699], [2.425, 1.38, 10.157], [10.353, 0.836, 9.549], [4.58, 4.22, 10.249], [0.493, 5.216, 5.003], [7.934, 6.701, 12.414], [6.892, 3.44, 6.863], [1.42, 5.184, 14.377], [9.544, 8.254, 7.959], [1.056, 6.641, 5.628], [9.603, 7.323, 10.523], [10.039, 0.933, 13.115], [9.614, 9.91, 9.723], [3.296, 7.754, 7.607], [2.926, 1.389, 6.482], [8.011, 1.134, 6.743], [1.048, 7.703, 15.541], [4.536, 4.426, 11.865], [10.473, 7.84, 5.446], [5.292, 7.533, 5.71], [9.605, 1.288, 6.715], [10.063, 10.273, 6.333], [5.203, 0.547, 9.395], [0.107, 3.94, 5.995], [7.954, 8.522, 5.856], [10.096, 2.412, 5.606], [6.413, 6.866, 11.917], [6.222, 2.026, 17.917], [1.266, 8.978, 17.856], [2.502, 3.83, 19.866], [9.221, 0.329, 21.247], [7.601, 2.483, 16.05], [5.22, 7.335, 19.672], [3.975, 0.331, 21.257], [6.636, 2.081, 20.147], [9.266, 9.04, 17.757], [2.304, 9.281, 15.976], [4.852, 1.836, 14.061], [10.472, 3.833, 19.661], [0.88, 1.978, 18.023], [10.471, 0.332, 19.665], [5.271, 2.084, 21.623], [6.376, 9.132, 18.007], [5.22, 0.335, 19.669], [1.388, 5.581, 20.147], [8.589, 9.681, 14.648], [8.655, 7.273, 16.368], [8.487, 0.781, 16.788], [10.469, 7.332, 19.662], [2.501, 7.333, 19.867], [4.02, 8.418, 16.736], [10.519, 2.084, 21.621], [8.079, 9.082, 21.671], [8.078, 5.577, 21.676], [7.773, 9.106, 16.358], [6.635, 9.081, 20.149], [8.512, 3.967, 14.767], [6.249, 7.349, 15.749], [2.828, 2.082, 21.682], [10.517, 7.336, 17.332], [10.275, 0.264, 17.564], [4.533, 2.043, 16.089], [2.829, 9.082, 21.682], [3.164, 0.314, 17.225], [3.973, 7.331, 21.259], [7.75, 0.331, 19.856], [5.221, 3.839, 19.672], [2.5, 0.331, 19.869], [2.762, 3.428, 17.222], [1.388, 2.081, 20.151], [6.819, 5.787, 18.031], [7.922, 5.384, 16.303], [3.604, 8.558, 14.205], [10.52, 9.078, 21.622], [9.224, 7.328, 21.248], [10.789, 3.926, 17.516], [8.077, 2.079, 21.67], [5.114, 0.324, 17.429], [5.286, 7.095, 17.64], [1.387, 9.08, 20.15], [2.293, 1.9, 16.04], [7.751, 3.831, 19.857], [0.886, 0.247, 15.907], [4.133, 5.603, 17.481], [6.738, 1.778, 14.468], [7.747, 7.329, 19.863], [3.973, 3.831, 21.258], [10.519, 5.579, 21.618], [9.224, 3.829, 21.246], [1.048, 5.706, 18.092], [0.524, 3.404, 12.983], [5.27, 5.582, 21.633], [2.919, 2.997, 14.265], [2.827, 5.582, 21.678], [4.73, 3.738, 17.472], [0.503, 2.976, 15.676], [8.748, 3.77, 17.363], [5.272, 9.084, 21.628], [6.633, 5.579, 20.154], [3.692, 9.944, 13.609], [5.023, 8.471, 15.208], [3.08, 0.453, 14.549], [6.256, 4.096, 16.131], [0.802, 6.652, 14.387], [10.262, 4.239, 14.687], [10.108, 5.439, 16.081], [5.392, 5.716, 12.403], [9.584, 8.968, 12.393]]}, "run_times": ["melt and quench of 2 cells with the learned potential PET-MAD, 64 runs (153 atoms): 2,022 to 5,559 s each on 4 vCPUs (AMD EPYC, Intel Xeon).", "r²SCAN relaxation, 128 runs (153 atoms): 87 to 717 s each on 16 vCPUs (AMD EPYC, Intel Xeon).", "HSE06 single point, 4 runs (153 atoms): 352 to 826 s each on 16 vCPUs (AMD EPYC, Intel Xeon)."]}